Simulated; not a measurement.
{"formula": "Ba3Rh2Ga4", "space_group": "C2/m", "property": "relaxed structure and formation energy", "method": {"name": "r²SCAN", "program": "dft", "known_error": "On alloys and other crystals with few anions or none in our tests, it missed measured formation enthalpies by 0.05 eV per atom and volumes by 1.5% on average. Its competing phases and elements may have used any of our builds. Put on one zero, their energies agreed within 0.13 meV per atom in nine of ten, but about one magnetic run in fifty ended in another state."}, "notes": ["A learned potential took the relaxation's first steps, and DFT finished it. No distortion of lower symmetry was looked for, except any that an order of spins or orbitals brings, so the crystal may be unstable against one.", "The hull is built from a list of measured and predicted phases of these elements, in the same method. Most of those were relaxed by a learned potential and then loosely by DFT, which in a few left the potential's cell as it was.", "In our tests the cohesive energies of 22 transition metals missed by 0.4 eV per atom on average, and a compound carries its elements' errors in proportion.", "The states at the Fermi level are averaged over about 0.1 eV.", "A label such as Ba1 counts that element's sites, in the structure's order.", "The formation energy is relative to bcc Ba, fcc Rh and α-Ga.", "Our list of phases has no other structure of this formula, so none was compared."], "structure": {"cell": {"a": 12.315, "b": 4.557, "c": 8.662, "beta": 103.36}, "sites": [["Ba", "2a", 0, 0, 0], ["Ba", "4i", 0.3948, 0, 0.3129], ["Rh", "4i", 0.2966, 0, 0.6373], ["Ga", "4i", 0.1362, 0, 0.3976], ["Ga", "4i", 0.2776, 0, 0.9174]], "relaxed_in": "r²SCAN", "before_relaxation": {"source": "a calculated one from the Alexandria database", "space_group": "C2/m", "cell": {"a": 12.241, "b": 4.62, "c": 8.746, "beta": 102.94}, "sites": [["Ba", "2a", 0, 0, 0], ["Ba", "4i", 0.3945, 0, 0.3096], ["Rh", "4i", 0.2978, 0, 0.6345], ["Ga", "4i", 0.1323, 0, 0.3991], ["Ga", "4i", 0.2796, 0, 0.9154]]}}, "values": {"formation_energy_eV_per_atom": -0.541, "energy_above_hull_meV_per_atom": 90, "cohesive_energy_eV_per_atom": 3.69, "band_gap_eV": 0.0, "states_at_fermi_level_per_eV_per_atom": 0.63, "unenhanced_sommerfeld_coefficient_mJ_per_K2_per_mol_of_atoms": 1.48, "density_g_per_cm3": 6.3, "volume_Å3_per_atom": 26.28, "magnetic_order": "none", "dimensions_of_bonding": 3, "is_polar": false, "nearest_neighbours_Å": {"Rh–Ga": 2.47, "Ba–Rh": 3.31, "Ba–Ga": 3.4}, "neighbours": {"Ba1": "8 Ga (2 at 3.47, 4 at 3.51 and 2 at 3.65 Å) and 4 Ba at 3.98 Å", "Ba2": "4 Rh (1 at 3.31, 2 at 3.38 and 1 at 3.73 Å), 8 Ga at 3.40 to 3.68 Å and 3 Ba (1 at 3.65 and 2 at 3.98 Å)", "Rh": "4 Ga (2 at 2.47, 1 at 2.49 and 1 at 2.51 Å), 2 Rh at 3.30 Å and 4 Ba (1 at 3.31, 2 at 3.38 and 1 at 3.73 Å)", "Ga1": "3 Rh (2 at 2.47 and 1 at 2.51 Å) and 6 Ba (1 at 3.43, 3 at 3.47 and 2 at 3.68 Å)", "Ga2": "1 Rh at 2.49 Å, 2 Ga at 2.85 Å and 6 Ba at 3.40 to 3.65 Å"}, "lowest_mixture_of_other_formulas": [{"formula": "Ba5Ga6", "space_group": "P6_3/mcm", "share_of_atoms": 0.407, "formation_energy_eV_per_atom": -0.515, "structure_is_from": "the Materials Project"}, {"formula": "BaRh2Ga2", "space_group": "Fddd", "share_of_atoms": 0.37, "formation_energy_eV_per_atom": -0.747, "structure_is_by_analogy": true}, {"formula": "BaRhGa", "space_group": "P4/nmm", "share_of_atoms": 0.222, "formation_energy_eV_per_atom": -0.653, "structure_is_from": "OQMD"}], "energy_above_that_mixture_meV_per_atom": 90}, "notes_on_the_results": {"notes": ["No lower state came from starting with parallel or opposed spins."]}, "run_times": {"relaxation_and_ground_state": ["The learned potential PET-MAD, first guess at the structure, which DFT may not use (9 atoms): 15 s on 4 vCPUs (AMD EPYC).", "r²SCAN single point, 4 runs (9 atoms): from 15 s (50 k-points, spin-polarised) to 15 s (180 k-points, light settings) on 4 vCPUs (AMD EPYC), summing to 60 s.", "r²SCAN single point, 8 runs: from 9 s (9 atoms, 162 k-points, spin-polarised, light settings) to 30 s (18 atoms, 80 k-points, spin-polarised, light settings) on 16 vCPUs (AMD EPYC), summing to 2.1 min.", "r²SCAN relaxation (9 atoms, 192 k-points, 8 steps): 17 s on 16 vCPUs (AMD EPYC).", "r²SCAN single point with band energies (9 atoms, 200 k-points, bands at 282 k-points): 14 s on 16 vCPUs (AMD EPYC).", "Together these used 47 vCPU-minutes."]}}